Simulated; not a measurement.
{"formula": "Fr2RbZrOF5", "space_group": "I4mm", "property": "refractive index and optical absorption", "method": {"name": "r²SCAN by independent particles, moved to HSE06's gap, without excitons, local fields, phonons or spin–orbit coupling", "program": "dft", "known_error": "In our tests on 54 crystals with direct gaps over 1.2 eV, it missed the refractive index measured below the gap by 3% on average, while Abbe numbers were about a quarter too high, and absorption near the edge was often only half the measured."}, "notes": ["The remaining notes are on the crystal's structure and ground state.", "Nearly all the compounds of Fr from which the hull is built are copies of like elements' compounds, so a missing competing phase is likelier than usual.", "The gap of a halide in r²SCAN is typically 25 to 35% too narrow, by our tests."], "values": {"refractive_index_at_long_wavelengths": 1.59, "electronic_permittivity": 2.52, "refractive_index_at_589_nm": 1.6, "refractive_index_at_589_nm_by_polarisation": {"across c": 1.58, "along c": 1.65}, "birefringence_at_long_wavelengths": 0.068, "birefringence_at_589_nm": 0.074, "abbe_number": 62, "onset_of_direct_absorption_at_1_per_μm_eV": 6.3, "onset_above_band_gap_eV": 0.32, "onset_of_direct_absorption_at_10_per_μm_eV": 7.37, "direct_absorption_at_589_nm_per_μm": 0, "efficiency_of_an_ideal_solar_cell_0.5_μm_thick_by_direct_absorption_percent": 0.0}, "structure": {"cell": {"a": 6.741, "c": 9.611}, "sites": [["Fr", "4b", 0, 0.5, 0], ["Rb", "2a", 0, 0, 0.244], ["Zr", "2a", 0, 0, 0.7612], ["O", "2a", 0, 0, 0.9551], ["F", "2a", 0, 0, 0.5308], ["F", "8c", 0.216, 0.216, 0.7368]], "relaxed_in": "r²SCAN", "starting_structure": "a guess, made by putting other elements into another crystal's structure, with its cell estimated from like compounds, by learned potentials and a fit to DFT's volumes"}, "ground_state": {"method": "r²SCAN", "program": "dft", "energy_above_hull_meV_per_atom": 0, "magnetic_order": "none"}, "notes_on_the_results": {"notes": ["Every transition is moved up by 0.86 eV, which makes the least direct gap 5.99 eV, as in HSE06. That is also its band gap, to within 0.02 eV.", "The transition across r²SCAN's least direct gap, at Γ, is weak: its Kane energy 2|p|²/m is 0.85 eV, as a mean over polarisations (1.0 across c and 0.48 along c). That is summed over the 3 transitions within about 0.03 eV of the lowest. The first transition at that point whose mean Kane energy is 1 eV or more lies 1.38 eV higher.", "Direct absorption that is under 1 per μm, but can still matter in a thick piece, begins at the least direct gap of 5.99 eV.", "Some polarisation reaches 1 per μm at 6.17 eV, and at 7.24 eV all of them do, a spread of 1.07 eV. By axis, it is first reached at 6.17 eV across c and 7.24 eV along c.", "Up to 13 eV, the mean ε₂, smoothed by 0.1 eV, has peaks of 2.6 at 7.5 eV, 2.5 at 9.4 eV and 2.7 at 11.5 eV.", "The onsets share the error of HSE06's gap. In our tests on crystals other than halides to which it gave 4 to 6 eV, HSE06 missed 14 measured band gaps by 0.4 eV on average, nearly always too narrow, and 28 edges of absorption by as much, either way."]}, "run_times": {"this_property": ["HSE06 single point with band energies (10 atoms, 3×3×3 k-mesh, bands at 4 k-points): 9 s on 16 vCPUs (AMD EPYC).", "r²SCAN single point with independent-particle optics, 2 runs (10 atoms, 75 k-points): 36 s (1 k-point for the optics, 30 empty bands) and 2.6 min (47 empty bands, k·p interpolation between the k-points) on 4 vCPUs (Intel Xeon).", "Together these used 15 vCPU-minutes."]}}